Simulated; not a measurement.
{"formula": "Na2ZrTeSe2", "space_group": "C2/m", "property": "electric field gradients and quadrupole couplings", "method": {"name": "r²SCAN+rVV10", "program": "dft", "known_error": "In our tests on 74 crystals, 83 quadrupole couplings of various elements lay typically 10% from the measured ones, and within 25% four times in five, though small ones can be far off."}, "notes": ["The gradients are for atoms at rest. Vzz is the tensor's principal value of largest size. A coupling is the size of eQVzz/h, for the isotope's tabulated quadrupole moment Q (Stone, IAEA, INDC(NDS)-0833, 2021). A site's number counts its element's sites in the structure's order.", "Spin–orbit coupling is left out, which can move the gradients at and beside Te. In our tests it moved some heavy elements' by next to nothing, and Bi's in Bi₂Se₃ by over half.", "The remaining notes are on the crystal's structure and ground state.", "The gap in r²SCAN+rVV10 is typically 20 to 30% too narrow, by our tests.", "With spin–orbit coupling a gap in r²SCAN+rVV10 is usually too narrow, so it needn't be nearer the real one than the gap without."], "caution": "Some of these results are doubtful; see the notes after them.", "values": {"sites": {"Na1": {"Vzz_1e21_V_per_m2": -1.38, "asymmetry": 0.01, "Vzz_axis": "towards a neighbouring Te", "isotope": "23Na", "quadrupole_coupling_size_MHz": 3.46, "highest_NQR_line_MHz": 1.73}, "Na2": {"Vzz_1e21_V_per_m2": -0.55, "asymmetry": 0.28, "Vzz_axis": "towards a neighbouring Te", "isotope": "23Na", "quadrupole_coupling_size_MHz": 1.39, "highest_NQR_line_MHz": 0.705}, "Na3": {"Vzz_1e21_V_per_m2": 0.75, "asymmetry": 0.22, "Vzz_axis": "towards a neighbouring Se", "isotope": "23Na", "quadrupole_coupling_size_MHz": 1.89, "highest_NQR_line_MHz": 0.953}, "Zr": {"Vzz_1e21_V_per_m2": -1.33, "asymmetry": 0.29, "isotope": "91Zr", "quadrupole_coupling_size_MHz": 5.66, "highest_NQR_line_MHz": 1.67}, "Te": {"Vzz_1e21_V_per_m2": -9.63, "asymmetry": 0.22}, "Se": {"Vzz_1e21_V_per_m2": -2.58, "asymmetry": 0.84}}}, "structure": {"cell": {"a": 7.047, "b": 12.486, "c": 7.459, "beta": 109.27}, "sites": [["Na", "2a", 0, 0, 0], ["Na", "2d", 0, 0.5, 0.5], ["Na", "4g", 0, 0.331, 0], ["Zr", "4h", 0, 0.1801, 0.5], ["Te", "4i", 0.2259, 0, 0.7325], ["Se", "8j", 0.2421, 0.1799, 0.2801]], "relaxed_in": "r²SCAN+rVV10", "starting_structure": "a calculated one, made by putting other elements into a structure from the Materials Project or the Crystallography Open Database and relaxing it with the learned potential PET-OMat"}, "ground_state": {"method": "r²SCAN+rVV10", "program": "dft", "energy_above_hull_meV_per_atom": 16, "magnetic_order": "none"}, "notes_on_the_results": {"notes": ["Where the asymmetry is near 1, Vzz's sign and axis say little."]}, "run_times": {"this_property": ["r²SCAN+rVV10 single point with electric field gradients (12 atoms, 135 k-points): 13 s on 16 vCPUs (Intel Xeon)."]}}